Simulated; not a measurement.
{"formula": "BaCeTi2O5", "space_group": "P4/mmm", "property": "orbital make-up of the electronic states", "method": {"name": "r²SCAN+U (U = 1 eV on Ce and 1.4 eV on Ti), with Löwdin's projections of the states", "program": "dft", "known_error": "We haven't tested it with a U on an f shell, and without a U another choice of orbitals often changes a share by 10 to 60% of itself, and typically moves a centre by 0.1 eV, or by 0.3 for an early metal's d and 0.7 for a metal's p."}, "notes": ["The DFT code projects the states on free atoms' orbitals, made orthogonal by Löwdin's method, and our own script averages over energy, so counts and shares are approximate.", "A shell's centre is the mean energy of the middle 80% of its filled states, over all its element's atoms, and its marks are the means around their 10% and 90% points. Its count includes its share of the bonds, so a formally empty shell has one too.", "What a shell has below the lowest energy that is counted, as in the 2s bands of N, O and F, is left out, so its count can be short.", "Energies are from the Fermi level, and states are counted down to −12 eV, or −17 for Ba 5p. A shell may have gaps between its marks, so its centre is a mean and needn't be a level. Weight in a distant band can pull a mark far out, and the centre too.", "The U lowers the filled states of the shell that it acts on and raises the empty ones, so these figures depend on its size.", "Densities of states are of both spins, and are converged to about 5%, except beside narrow peaks and in dips. Those at the Fermi level are averaged over about 0.1 eV, so beside a steep edge they take in its tail.", "The rest of the states lies in shells that aren't named, such as most elements' outer s, or in no orbital, as between the atoms. Most metals' empty p shells aren't projected on, so their neighbours' counts and shares take in part of that weight.", "The empty d shell of Ba is projected on for the shares, and not for the counts.", "The d shells of Ba and Ce are wide enough to take in part of the neighbours' states, so their weight in the filled states and at the Fermi level can be too high.", "These states are calculated without spin–orbit coupling, which would split Ba 5p and Ce 4f.", "The remaining notes are on the crystal's structure and ground state.", "r²SCAN+U can choose the wrong magnetic order, or give one to a crystal that really has none."], "caution": "The crystal's structure or ground state is in some doubt; see the notes after the results.", "structure": {"cell": {"a": 3.977, "c": 7.651}, "sites": [["Ba", "1a", 0, 0, 0], ["Ce", "1b", 0, 0, 0.5], ["Ti", "2h", 0.5, 0.5, 0.2668], ["O", "1c", 0.5, 0.5, 0], ["O", "4i", 0, 0.5, 0.2816]], "relaxed_in": "r²SCAN+U (U = 1 eV on Ce and 1.4 eV on Ti)", "starting_structure": "a calculated one, made by putting other elements into a structure from the Materials Project or the Crystallography Open Database and relaxing it with the learned potential PET-OMat"}, "values": {"filled_shells": {"Ba 5p": {"electrons_per_atom": 5.9, "centre_eV": -14.02, "lower_mark_eV": -14.3, "upper_mark_eV": -12.6}, "Ce 5d": {"electrons_per_atom": 1.6, "centre_eV": -4.35, "lower_mark_eV": -7.0, "upper_mark_eV": -0.8}, "Ce 4f": {"electrons_per_atom": 1.2, "centre_eV": -1.13, "lower_mark_eV": -3.7, "upper_mark_eV": -0.7}, "Ti 3d": {"electrons_per_atom": 2.2, "centre_eV": -4.15, "lower_mark_eV": -7.1, "upper_mark_eV": -0.4}, "O 2p": {"electrons_per_atom": 5.0, "centre_eV": -5.71, "lower_mark_eV": -7.1, "upper_mark_eV": -4.4}}, "states_at_the_fermi_level_per_eV_per_atom": 0.28, "mean_states_per_eV_per_atom_in_ranges_from_the_fermi_level": {"−1.5 to 0 eV": 0.27, "−0.3 to 0 eV": 0.23, "0 to 0.3 eV": 0.29, "0 to 1.5 eV": 0.83}, "shares_at_the_fermi_level_percent": {"Ti 3d": 67, "O 2p": 11, "Ce 5d": 7, "Ce 4f": 7, "Ba 5d": 1, "the rest": 7}, "states_at_the_fermi_level_per_eV_per_atom_of_its_element": {"Ba 5d": 0.026, "Ce 5d": 0.18, "Ce 4f": 0.17, "Ti 3d": 0.83, "O 2p": 0.055}}, "ground_state": {"method": "r²SCAN+U", "program": "dft", "energy_above_hull_meV_per_atom": 31, "magnetic_order": "antiferromagnetic"}, "notes_on_the_results": {"notes": ["Within 1.5 eV of the Fermi level the density of states, per eV and atom and averaged over about 0.1 eV, is highest (1.52) at +0.95 eV. It stays above half of that from +0.63 to +1.43 eV. Within 1.5 eV of the Fermi level it is lowest (0.10) at the lower end of that range.", "The remaining notes are on the crystal's structure and ground state.", "The lowest calculated mixture of competing phases rests on the fitted energy of Ti, with which that metal's compounds are usually off by 0.1 eV for each of its atoms, and seldom by over 0.3. Alloys and other metal-rich compounds of Ti are left out in r²SCAN+U, and one of them might lower the mixture.", "In its magnetic order, a distortion shifts atoms by up to 0.03 Å, which is averaged out in the structure that is given.", "The electrons with a U may settle in several states, and this is the lowest that a search found in this cell.", "The crystal comes out as a metal with its U, which suits insulators: a U favours moments, and an order of charges or orbitals that would open a gap can be missed."]}, "run_times": {"this_property": ["r²SCAN+U single point with density of states, 2 runs (18 atoms, 243 k-points, 1,445-point k-mesh for the density of states, spin-polarised): 95 s to 1.7 min each on 16 vCPUs (Intel Xeon).", "Of these, the runs added for the analysis of the shells (methods run: r²SCAN+U) used 25 vCPU-minutes.", "Of these, the runs added for the analysis of the Fermi level (methods run: r²SCAN+U) used 27 vCPU-minutes.", "A calculation may also rest on runs that weren't added for it."]}}